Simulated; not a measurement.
{"material": "amorphous Ti₀.₉Zr₀.₁O₂ on Si", "family": "amorphous insulators on silicon, germanium and other cubic channels", "design": {"channel": "Si", "host": "Ti", "guest": "Zr", "share": 0.1, "nitrogen": 0}, "what": "one periodic stack of amorphous Ti₀.₉Zr₀.₁O₂ and Si(001), with two interfaces", "formula": "Ti35Zr4O94Si88", "method": "A stack is periodic, with two abrupt interfaces on Si(001), and has no native oxide, interlayer, hydrogen or fixed charge. The insulator has just enough extra anions to take the electrons of the faces' cut bonds. The insulator was melted and quenched between the faces by the learned potential PET-MAD, with every mass set to 25 u, under restraints that keep the channel whole, its back bonds free of anions, the anions apart and the film unpolarised. Then r²SCAN relaxed it for up to about eight steps at one k-point, with the channel's inner planes held, and lined up the two sides by the potentials at their atoms. The insulator's edges are medians over 6 cells of the glass alone, which PET-MAD quenched and r²SCAN relaxed. They are from PBE0 with 1/ε∞ of exact exchange, in one snapshot of PET-MAD's zero-point and 300 K vibrations. The channel's edges are HSE06's at r²SCAN's lattice, with the valence edge raised as spin–orbit coupling raises r²SCAN's. The code is our DFT code, but for the channel's lattice and spin–orbit shift and the glass's ε∞, which are VASP's.", "check_against_measurements": {"summary": "This method failed its check, against internal photoemission from one group on 12 channels and photoemission from seven groups on silicon. Between channels, a change in the insulator's conduction edge over the channel's valence edge was 0.68 eV off (root mean square), where 0.5 was allowed and predicting no change gives 0.70. A change of insulator was 0.69 eV off for electrons, against 0.64, and 0.87 for holes, against 0.92. Without silica, both were about twice as far off as predicting no change. Against internal photoemission, the conduction edges of insulators other than silica lay 0.5 eV too low on silicon, on average, and 0.5 eV too high on germanium. Barriers for holes were 0.7 eV too high on average, and Al₂O₃'s and HfO₂'s on silicon 0.9 to 2.3 eV too high. Nine of the alloy channels weren't compared, SiGe among them. The channel's gap, which the barrier for electrons subtracts, is unchecked, as are the density, the permittivity and the bonds.", "properties": {}}, "caveats": ["The potential feels no long-range field, and it sets where the ions near the interface end up, and so the interface's dipole. Melting eight pairs again in r²SCAN moved their mean barriers by up to 0.7 eV, and the standard errors leave that out.", "A stack has a gap if r²SCAN gives it over 0.3 eV at its one k-point. The others are averaged in, and the mean is unsound if they are the majority.", "By our own rule, a cell is partly crystallised if its cations' strongest Bragg peak is over half a perfect crystal's. Glassy ones have 0.15 to 0.4 of it, and some lie between.", "The hybrid's gaps of these glasses can miss those of real films by about 2 eV either way. Silica's is 9.9 eV against a measured 8.9 (Afanas'ev and Stesmans, 2000)."], "against_photoemission": "This very pair wasn't compared. In the check's TiO₂ on Si, the barrier for holes is 1.13 eV above one group's measured value. This design may miss by another amount.", "this_stack": {"electron_barrier_ev": null, "hole_barrier_ev": null, "r2scan_gap_at_one_k_point_ev": 0.187}, "mean_of_all_stacks": {"electron_barrier_ev": null, "hole_barrier_ev": null, "percent_with_a_gap": 40.0}, "partly_crystallised": false, "strongest_bragg_peak_of_the_cations": 0.218, "mean_atom_of_the_channel_faces": {"bonds_to_insulator_anions": 2.0, "bonds_to_insulator_cations": 0.0, "bonds_along_the_face": 0.0, "share_with_under_four_bonds": 0.0}, "largest_force_left_ev_angstrom": 0.105, "quench_ps": 13.8, "structure_from_learned_potential": {"lattice_angstrom": [[10.88, 0.0, 0.0], [0.0, 10.88, 0.0], [0.0, 0.0, 31.045]], "sites_fractional": [["Si", 0.0121, 0.0284, 0.4459], ["Si", 0.2205, 0.2328, 0.4358], ["Si", 0.0227, 0.4969, 0.44], ["Si", 0.3021, 0.7996, 0.4365], ["Si", 0.4985, 0.0042, 0.4243], ["Si", 0.698, 0.2047, 0.4395], ["Si", 0.5148, 0.5403, 0.4428], ["Si", 0.7263, 0.7489, 0.4491], ["Si", 0.1229, 0.3737, 0.3899], ["Si", 0.3658, 0.1349, 0.3901], ["Si", 0.1255, 0.8838, 0.4007], ["Si", 0.3826, 0.6381, 0.3931], ["Si", 0.6184, 0.3795, 0.4009], ["Si", 0.8672, 0.1237, 0.3976], ["Si", 0.6337, 0.8696, 0.392], ["Si", 0.8818, 0.6364, 0.4039], ["Si", 0.9926, 0.2468, 0.3504], ["Si", 0.2448, 0.9993, 0.3504], ["Si", 0.002, 0.7541, 0.3547], ["Si", 0.2544, 0.5042, 0.351], ["Si", 0.501, 0.2593, 0.351], ["Si", 0.7546, 0.9995, 0.3501], ["Si", 0.5054, 0.7526, 0.348], ["Si", 0.755, 0.5029, 0.3561], ["Si", 0.125, 0.125, 0.3066], ["Si", 0.375, 0.375, 0.3066], ["Si", 0.125, 0.625, 0.3066], ["Si", 0.375, 0.875, 0.3066], ["Si", 0.625, 0.125, 0.3066], ["Si", 0.875, 0.375, 0.3066], ["Si", 0.625, 0.625, 0.3066], ["Si", 0.875, 0.875, 0.3066], ["Si", 0.0, 0.0, 0.2628], ["Si", 0.25, 0.25, 0.2628], ["Si", 0.0, 0.5, 0.2628], ["Si", 0.25, 0.75, 0.2628], ["Si", 0.5, 0.0, 0.2628], ["Si", 0.75, 0.25, 0.2628], ["Si", 0.5, 0.5, 0.2628], ["Si", 0.75, 0.75, 0.2628], ["Si", 0.125, 0.375, 0.219], ["Si", 0.375, 0.125, 0.219], ["Si", 0.125, 0.875, 0.219], ["Si", 0.375, 0.625, 0.219], ["Si", 0.625, 0.375, 0.219], ["Si", 0.875, 0.125, 0.219], ["Si", 0.625, 0.875, 0.219], ["Si", 0.875, 0.625, 0.219], ["Si", 0.0, 0.25, 0.1752], ["Si", 0.25, 0.0, 0.1752], ["Si", 0.0, 0.75, 0.1752], ["Si", 0.25, 0.5, 0.1752], ["Si", 0.5, 0.25, 0.1752], ["Si", 0.75, 0.0, 0.1752], ["Si", 0.5, 0.75, 0.1752], ["Si", 0.75, 0.5, 0.1752], ["Si", 0.125, 0.125, 0.1314], ["Si", 0.375, 0.375, 0.1314], ["Si", 0.125, 0.625, 0.1314], ["Si", 0.375, 0.875, 0.1314], ["Si", 0.625, 0.125, 0.1314], ["Si", 0.875, 0.375, 0.1314], ["Si", 0.625, 0.625, 0.1314], ["Si", 0.875, 0.875, 0.1314], ["Si", 0.9988, 0.9939, 0.0862], ["Si", 0.2549, 0.246, 0.0872], ["Si", 0.0008, 0.4958, 0.0879], ["Si", 0.2502, 0.75, 0.0852], ["Si", 0.5015, 0.996, 0.087], ["Si", 0.7524, 0.2478, 0.0858], ["Si", 0.5017, 0.4946, 0.0866], ["Si", 0.7542, 0.7509, 0.0879], ["Si", 0.1246, 0.3671, 0.0447], ["Si", 0.3753, 0.1163, 0.0423], ["Si", 0.1165, 0.8672, 0.0393], ["Si", 0.3783, 0.6196, 0.0425], ["Si", 0.6225, 0.3669, 0.0409], ["Si", 0.8719, 0.1144, 0.0415], ["Si", 0.6312, 0.8739, 0.0433], ["Si", 0.8755, 0.6216, 0.045], ["Si", 0.0227, 0.2179, 0.0018], ["Si", 0.227, 0.0126, 0.9986], ["Si", 0.0171, 0.7085, 0.9953], ["Si", 0.232, 0.5077, 0.0014], ["Si", 0.5149, 0.2203, 0.9961], ["Si", 0.7263, 0.0142, 0.994], ["Si", 0.5299, 0.7257, 0.0019], ["Si", 0.7316, 0.5188, 0.0022], ["Ti", 0.8217, 0.5303, 0.5876], ["Zr", 0.0906, 0.2672, 0.5865], ["Ti", 0.3453, 0.354, 0.8221], ["O", 0.0929, 0.2768, 0.7226], ["O", 0.6673, 0.6248, 0.6], ["O", 0.5924, 0.9062, 0.6483], ["O", 0.7776, 0.0768, 0.5644], ["O", 0.0753, 0.1908, 0.802], ["O", 0.9153, 0.6668, 0.5787], ["O", 0.4451, 0.2712, 0.9536], ["O", 0.9294, 0.0109, 0.8337], ["O", 0.2724, 0.3109, 0.4763], ["O", 0.8303, 0.1709, 0.7743], ["Ti", 0.8763, 0.3659, 0.9215], ["Ti", 0.7345, 0.1948, 0.7233], ["Ti", 0.9789, 0.278, 0.7675], ["Ti", 0.9585, 0.8489, 0.8105], ["O", 0.0841, 0.7985, 0.6329], ["O", 0.4423, 0.0321, 0.7094], ["O", 0.0641, 0.5996, 0.8473], ["Zr", 0.0732, 0.1322, 0.8629], ["O", 0.4695, 0.9781, 0.886], ["Ti", 0.838, 0.9407, 0.5352], ["O", 0.0788, 0.7347, 0.7218], ["Ti", 0.3963, 0.0755, 0.8449], ["O", 0.3501, 0.7342, 0.8869], ["O", 0.2872, 0.7351, 0.4831], ["O", 0.9859, 0.2562, 0.5341], ["Ti", 0.0862, 0.6398, 0.6742], ["O", 0.5719, 0.5784, 0.8667], ["O", 0.201, 0.2955, 0.8791], ["O", 0.9575, 0.9469, 0.5847], ["O", 0.8075, 0.4721, 0.9611], ["O", 0.4269, 0.502, 0.4831], ["Ti", 0.6936, 0.512, 0.8372], ["Ti", 0.6013, 0.7847, 0.599], ["Zr", 0.1204, 0.627, 0.7825], ["O", 0.1213, 0.1309, 0.4537], ["O", 0.3003, 0.5909, 0.5548], ["O", 0.2432, 0.0539, 0.8615], ["O", 0.6719, 0.3447, 0.83], ["Ti", 0.4183, 0.6322, 0.8485], ["O", 0.7327, 0.7925, 0.7199], ["O", 0.7214, 0.2901, 0.9102], ["O", 0.8489, 0.3124, 0.7119], ["O", 0.9594, 0.2878, 0.8702], ["Ti", 0.752, 0.0387, 0.8073], ["O", 0.5115, 0.7949, 0.7382], ["O", 0.3471, 0.3592, 0.7109], ["O", 0.4495, 0.4597, 0.6189], ["O", 0.1979, 0.3534, 0.6363], ["Ti", 0.3329, 0.7486, 0.5386], ["Zr", 0.4127, 0.8628, 0.68], ["O", 0.7473, 0.2338, 0.4875], ["O", 0.4493, 0.2379, 0.869], ["O", 0.7633, 0.8295, 0.4914], ["O", 0.7362, 0.8705, 0.8065], ["O", 0.5075, 0.7506, 0.8153], ["O", 0.2038, 0.4354, 0.81], ["O", 0.7538, 0.4525, 0.6416], ["O", 0.9265, 0.9178, 0.7533], ["O", 0.2787, 0.9496, 0.9547], ["Ti", 0.4841, 0.4011, 0.7362], ["O", 0.6219, 0.6397, 0.4584], ["O", 0.9545, 0.4216, 0.6], ["O", 0.6282, 0.6201, 0.9871], ["O", 0.5627, 0.508, 0.7021], ["O", 0.6674, 0.0312, 0.7425], ["O", 0.9549, 0.2685, 0.9591], ["Ti", 0.3368, 0.3486, 0.9144], ["Ti", 0.1821, 0.3904, 0.697], ["O", 0.2726, 0.4449, 0.9561], ["O", 0.0175, 0.4774, 0.9097], ["O", 0.4937, 0.7016, 0.6459], ["Ti", 0.8957, 0.3747, 0.6562], ["O", 0.8505, 0.923, 0.6581], ["O", 0.4028, 0.9095, 0.4495], ["O", 0.1138, 0.8131, 0.8065], ["O", 0.3041, 0.9245, 0.6344], ["O", 0.1343, 0.6163, 0.9911], ["O", 0.4501, 0.4534, 0.7921], ["O", 0.9928, 0.0349, 0.9122], ["O", 0.9772, 0.4229, 0.7965], ["O", 0.9106, 0.689, 0.6676], ["O", 0.5911, 0.1081, 0.8138], ["O", 0.9376, 0.2061, 0.63], ["O", 0.9046, 0.8008, 0.8706], ["Ti", 0.8476, 0.0687, 0.6184], ["O", 0.821, 0.544, 0.8743], ["O", 0.7385, 0.1151, 0.6687], ["Ti", 0.8593, 0.9607, 0.896], ["O", 0.2195, 0.8583, 0.555], ["O", 0.3705, 0.4649, 0.8735], ["Ti", 0.9187, 0.791, 0.6181], ["Ti", 0.8599, 0.336, 0.5103], ["O", 0.9225, 0.6942, 0.7786], ["Ti", 0.9527, 0.6375, 0.8924], ["O", 0.2221, 0.3816, 0.5562], ["Ti", 0.2691, 0.4602, 0.5035], ["Ti", 0.068, 0.4169, 0.8523], ["Ti", 0.5674, 0.5483, 0.6447], ["Ti", 0.6349, 0.2241, 0.8672], ["O", 0.9482, 0.9918, 0.4919], ["O", 0.4864, 0.798, 0.9588], ["O", 0.7781, 0.9547, 0.9496], ["O", 0.6189, 0.1165, 0.9827], ["Ti", 0.3888, 0.8694, 0.9199], ["O", 0.1782, 0.5396, 0.7254], ["O", 0.0149, 0.4761, 0.6774], ["O", 0.5793, 0.2553, 0.7358], ["O", 0.7757, 0.4561, 0.5394], ["O", 0.751, 0.8431, 0.5815], ["O", 0.6886, 0.599, 0.7865], ["O", 0.4884, 0.7966, 0.5572], ["Ti", 0.9088, 0.775, 0.7266], ["Ti", 0.6433, 0.7547, 0.7761], ["O", 0.3013, 0.6655, 0.8003], ["O", 0.2907, 0.822, 0.7254], ["Ti", 0.1672, 0.9341, 0.6028], ["O", 0.9657, 0.7169, 0.9465], ["O", 0.1339, 0.126, 0.9858], ["Ti", 0.4872, 0.0997, 0.7585], ["O", 0.2237, 0.5947, 0.641], ["O", 0.3759, 0.2074, 0.7903], ["O", 0.1363, 0.5247, 0.4745], ["O", 0.741, 0.0741, 0.8689], ["O", 0.1527, 0.1, 0.5944], ["Ti", 0.7041, 0.9411, 0.6896], ["O", 0.4003, 0.974, 0.7937], ["Ti", 0.3729, 0.8101, 0.7752], ["O", 0.5928, 0.0986, 0.4501], ["O", 0.919, 0.413, 0.4636], ["Ti", 0.2868, 0.4817, 0.6053]]}, "structure_after_r2scan": {"lattice_angstrom": [[10.88, 0.0, 0.0], [0.0, 10.88, 0.0], [0.0, 0.0, 31.045]], "sites_fractional": [["Si", 0.0136, 0.0281, 0.444], ["Si", 0.2208, 0.2311, 0.4343], ["Si", 0.023, 0.4943, 0.4392], ["Si", 0.3036, 0.7984, 0.4362], ["Si", 0.4977, 0.002, 0.4243], ["Si", 0.6982, 0.2017, 0.4387], ["Si", 0.5157, 0.539, 0.4424], ["Si", 0.7273, 0.7452, 0.4479], ["Si", 0.1231, 0.3726, 0.3893], ["Si", 0.367, 0.1333, 0.3899], ["Si", 0.1266, 0.8819, 0.4008], ["Si", 0.3833, 0.6371, 0.3932], ["Si", 0.6183, 0.3777, 0.4014], ["Si", 0.8661, 0.1223, 0.3971], ["Si", 0.6334, 0.8681, 0.3922], ["Si", 0.8828, 0.6353, 0.4042], ["Si", 0.9921, 0.2458, 0.3501], ["Si", 0.245, 0.999, 0.3502], ["Si", 0.0021, 0.7533, 0.3545], ["Si", 0.2546, 0.5041, 0.3506], ["Si", 0.5009, 0.2588, 0.3508], ["Si", 0.7536, 0.9978, 0.3498], ["Si", 0.5053, 0.7521, 0.3478], ["Si", 0.7546, 0.5017, 0.3562], ["Si", 0.125, 0.125, 0.3066], ["Si", 0.375, 0.375, 0.3066], ["Si", 0.125, 0.625, 0.3066], ["Si", 0.375, 0.875, 0.3066], ["Si", 0.625, 0.125, 0.3066], ["Si", 0.875, 0.375, 0.3066], ["Si", 0.625, 0.625, 0.3066], ["Si", 0.875, 0.875, 0.3066], ["Si", 0.0, 0.0, 0.2628], ["Si", 0.25, 0.25, 0.2628], ["Si", 0.0, 0.5, 0.2628], ["Si", 0.25, 0.75, 0.2628], ["Si", 0.5, 0.0, 0.2628], ["Si", 0.75, 0.25, 0.2628], ["Si", 0.5, 0.5, 0.2628], ["Si", 0.75, 0.75, 0.2628], ["Si", 0.125, 0.375, 0.219], ["Si", 0.375, 0.125, 0.219], ["Si", 0.125, 0.875, 0.219], ["Si", 0.375, 0.625, 0.219], ["Si", 0.625, 0.375, 0.219], ["Si", 0.875, 0.125, 0.219], ["Si", 0.625, 0.875, 0.219], ["Si", 0.875, 0.625, 0.219], ["Si", 0.0, 0.25, 0.1752], ["Si", 0.25, 0.0, 0.1752], ["Si", 0.0, 0.75, 0.1752], ["Si", 0.25, 0.5, 0.1752], ["Si", 0.5, 0.25, 0.1752], ["Si", 0.75, 0.0, 0.1752], ["Si", 0.5, 0.75, 0.1752], ["Si", 0.75, 0.5, 0.1752], ["Si", 0.125, 0.125, 0.1314], ["Si", 0.375, 0.375, 0.1314], ["Si", 0.125, 0.625, 0.1314], ["Si", 0.375, 0.875, 0.1314], ["Si", 0.625, 0.125, 0.1314], ["Si", 0.875, 0.375, 0.1314], ["Si", 0.625, 0.625, 0.1314], ["Si", 0.875, 0.875, 0.1314], ["Si", 0.9972, 0.9961, 0.0863], ["Si", 0.2536, 0.2476, 0.0872], ["Si", 0.0004, 0.4969, 0.0882], ["Si", 0.2493, 0.7511, 0.0857], ["Si", 0.5007, 0.9978, 0.0871], ["Si", 0.7504, 0.2498, 0.0859], ["Si", 0.5003, 0.4964, 0.0867], ["Si", 0.7535, 0.7524, 0.0882], ["Si", 0.1243, 0.3702, 0.0445], ["Si", 0.3745, 0.1188, 0.0421], ["Si", 0.1158, 0.8695, 0.0399], ["Si", 0.3779, 0.6236, 0.0426], ["Si", 0.6204, 0.3692, 0.0407], ["Si", 0.871, 0.1186, 0.0415], ["Si", 0.6319, 0.8773, 0.0435], ["Si", 0.8753, 0.6233, 0.0455], ["Si", 0.0222, 0.2218, 0.0022], ["Si", 0.2251, 0.0157, 0.9997], ["Si", 0.0167, 0.7121, 0.997], ["Si", 0.231, 0.5133, 0.0023], ["Si", 0.5132, 0.223, 0.9963], ["Si", 0.7257, 0.0191, 0.9947], ["Si", 0.5306, 0.7295, 0.0029], ["Si", 0.7297, 0.5225, 0.0034], ["Ti", 0.8154, 0.5215, 0.5858], ["Zr", 0.0938, 0.2613, 0.5842], ["Ti", 0.3494, 0.3604, 0.821], ["O", 0.094, 0.2859, 0.7217], ["O", 0.6631, 0.6222, 0.6011], ["O", 0.5893, 0.9045, 0.6488], ["O", 0.7816, 0.0725, 0.5638], ["O", 0.0712, 0.2012, 0.8015], ["O", 0.908, 0.6606, 0.5788], ["O", 0.4443, 0.2726, 0.9527], ["O", 0.9263, 0.0199, 0.8326], ["O", 0.2743, 0.3087, 0.4751], ["O", 0.8287, 0.1804, 0.7737], ["Ti", 0.8768, 0.3741, 0.9228], ["Ti", 0.7362, 0.1999, 0.722], ["Ti", 0.9791, 0.2897, 0.7662], ["Ti", 0.962, 0.8573, 0.8106], ["O", 0.0792, 0.7891, 0.6314], ["O", 0.4434, 0.0328, 0.7089], ["O", 0.0645, 0.6065, 0.8482], ["Zr", 0.0715, 0.1446, 0.8628], ["O", 0.4654, 0.9841, 0.8864], ["Ti", 0.8416, 0.9357, 0.5325], ["O", 0.0734, 0.7349, 0.722], ["Ti", 0.3981, 0.0804, 0.845], ["O", 0.3433, 0.7399, 0.8887], ["O", 0.2896, 0.7306, 0.4829], ["O", 0.9878, 0.247, 0.533], ["Ti", 0.0813, 0.6442, 0.6731], ["O", 0.568, 0.5861, 0.868], ["O", 0.1939, 0.3036, 0.8817], ["O", 0.9582, 0.9387, 0.5838], ["O", 0.8057, 0.4766, 0.9617], ["O", 0.4282, 0.5013, 0.4835], ["Ti", 0.6911, 0.5219, 0.8392], ["Ti", 0.5985, 0.7835, 0.5993], ["Zr", 0.1163, 0.6283, 0.7827], ["O", 0.1211, 0.131, 0.4532], ["O", 0.2969, 0.5908, 0.5559], ["O", 0.2415, 0.0677, 0.8586], ["O", 0.6694, 0.3549, 0.8293], ["Ti", 0.4121, 0.6388, 0.8503], ["O", 0.7288, 0.8004, 0.7214], ["O", 0.7191, 0.3006, 0.9094], ["O", 0.8522, 0.3155, 0.7106], ["O", 0.9555, 0.3009, 0.8688], ["Ti", 0.7523, 0.0479, 0.8073], ["O", 0.5044, 0.7925, 0.739], ["O", 0.3486, 0.3695, 0.7081], ["O", 0.4467, 0.4566, 0.6187], ["O", 0.1938, 0.3501, 0.6349], ["Ti", 0.331, 0.746, 0.5383], ["Zr", 0.4081, 0.8628, 0.6808], ["O", 0.7519, 0.2264, 0.4869], ["O", 0.4454, 0.2462, 0.8668], ["O", 0.7651, 0.825, 0.4914], ["O", 0.7314, 0.8805, 0.807], ["O", 0.5025, 0.7602, 0.8173], ["O", 0.2053, 0.4394, 0.8114], ["O", 0.7545, 0.4438, 0.6394], ["O", 0.9267, 0.9226, 0.7527], ["O", 0.2757, 0.9533, 0.9548], ["Ti", 0.4846, 0.4043, 0.7353], ["O", 0.6226, 0.638, 0.4588], ["O", 0.9525, 0.4168, 0.5969], ["O", 0.6283, 0.6244, 0.9871], ["O", 0.5687, 0.5095, 0.7022], ["O", 0.6676, 0.0375, 0.7423], ["O", 0.9566, 0.2733, 0.9585], ["Ti", 0.3345, 0.3539, 0.9154], ["Ti", 0.1823, 0.3988, 0.695], ["O", 0.2748, 0.4518, 0.9566], ["O", 0.0162, 0.4861, 0.9104], ["O", 0.4882, 0.7007, 0.6465], ["Ti", 0.8989, 0.3719, 0.6536], ["O", 0.8469, 0.9229, 0.6571], ["O", 0.4025, 0.9082, 0.4502], ["O", 0.1161, 0.8206, 0.8058], ["O", 0.2973, 0.9123, 0.6344], ["O", 0.1337, 0.6205, 0.9898], ["O", 0.4504, 0.4611, 0.7906], ["O", 0.9921, 0.0448, 0.9111], ["O", 0.9826, 0.4363, 0.7946], ["O", 0.9031, 0.6921, 0.6682], ["O", 0.589, 0.1147, 0.814], ["O", 0.9416, 0.2023, 0.6289], ["O", 0.9089, 0.8107, 0.8705], ["Ti", 0.8497, 0.0654, 0.617], ["O", 0.8191, 0.5567, 0.8754], ["O", 0.7405, 0.1169, 0.668], ["Ti", 0.8578, 0.9694, 0.8962], ["O", 0.2149, 0.8557, 0.5532], ["O", 0.3678, 0.471, 0.8732], ["Ti", 0.9099, 0.7857, 0.6171], ["Ti", 0.8616, 0.3298, 0.5096], ["O", 0.9212, 0.7017, 0.7808], ["Ti", 0.9522, 0.647, 0.894], ["O", 0.2249, 0.3779, 0.5555], ["Ti", 0.2704, 0.457, 0.5019], ["Ti", 0.0689, 0.4263, 0.8533], ["Ti", 0.5614, 0.5492, 0.6446], ["Ti", 0.6336, 0.2344, 0.867], ["O", 0.9493, 0.9893, 0.4906], ["O", 0.4892, 0.804, 0.9593], ["O", 0.7783, 0.9624, 0.9493], ["O", 0.6177, 0.1199, 0.9823], ["Ti", 0.3881, 0.8741, 0.9216], ["O", 0.1734, 0.5409, 0.7269], ["O", 0.0125, 0.4809, 0.6747], ["O", 0.58, 0.2587, 0.7337], ["O", 0.7692, 0.4484, 0.5379], ["O", 0.7482, 0.8401, 0.5822], ["O", 0.687, 0.6099, 0.7887], ["O", 0.4854, 0.7965, 0.5578], ["Ti", 0.9048, 0.778, 0.7281], ["Ti", 0.6366, 0.7634, 0.778], ["O", 0.2982, 0.6701, 0.8013], ["O", 0.2851, 0.8272, 0.7264], ["Ti", 0.1622, 0.9273, 0.6014], ["O", 0.9622, 0.7233, 0.9479], ["O", 0.1323, 0.1288, 0.9859], ["Ti", 0.4877, 0.105, 0.7577], ["O", 0.2222, 0.5849, 0.6437], ["O", 0.3794, 0.2181, 0.7866], ["O", 0.136, 0.5232, 0.4741], ["O", 0.7414, 0.0857, 0.8688], ["O", 0.1536, 0.093, 0.5931], ["Ti", 0.7021, 0.9458, 0.689], ["O", 0.3996, 0.9808, 0.7932], ["Ti", 0.3674, 0.815, 0.7763], ["O", 0.5925, 0.0966, 0.4499], ["O", 0.9216, 0.4086, 0.4639], ["Ti", 0.2847, 0.4784, 0.6045]]}, "definitions": "The barrier for holes is the channel's valence edge less the insulator's, and that for electrons is the insulator's conduction edge less the channel's. By our own rule, the glass's valence edge passes over one filled level for every 20 anions, which in oxides usually puts it 0.2 to 0.7 eV under the highest, and with nitrogen can put it further. Its conduction edge passes over up to as many empty levels that are spread over fewer than ten atoms.", "notes_on_the_results": {"why_null": "Most of this design's stacks have no gap, so charge can cross their interfaces and pin the line-up. The mean barriers are left null, as are those of each stack with no gap."}, "run_times": ["r²SCAN and HSE06 on the channel's crystal in our DFT code (8 atoms): 26 s on 16 vCPUs (Intel Xeon).", "melt, quench and vibrations of the glass with PET-MAD, 6 runs (102 atoms): 1,871 to 3,181 s each on 4 vCPUs (AMD EPYC).", "r²SCAN relaxation of the glass in our DFT code, 6 runs (102 atoms): 281 to 571 s each on 16 vCPUs (AMD EPYC, Intel Xeon).", "levels of the glass in our DFT code, once with HSE06 and twice with dielectric-dependent PBE0, 6 runs (102 atoms): 290 to 470 s each on 16 vCPUs (AMD EPYC, Intel Xeon).", "melt and quench of the insulator on the channel with PET-MAD, 10 runs (221 atoms): 672 to 1,486 s each on 16 vCPUs (AMD EPYC, Intel Xeon).", "r²SCAN relaxation of the stack in our DFT code, 10 runs (221 atoms): 139 to 474 s each on 16 vCPUs (AMD EPYC, Intel Xeon)."]}